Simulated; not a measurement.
{"formula": "Ba2MgBiSb", "space_group": "Cmc2_1", "property": "relaxed structure and formation energy", "method": {"name": "r²SCAN+rVV10", "program": "dft", "known_error": "On compounds with a large volume per atom in our tests, it missed measured formation enthalpies by 0.06 eV per atom and volumes by 1.7% on average. Its competing phases and elements may have used one too. Put on one zero, their energies agreed within 0.13 meV per atom in nine of ten, but about one magnetic run in fifty ended in another state."}, "notes": ["A learned potential took the relaxation's first steps, and DFT finished it. No distortion of lower symmetry was looked for, except any that an order of spins or orbitals brings, so the crystal may be unstable against one.", "The values with spin–orbit coupling rest on a further run, with no atom moved. All the others leave it out.", "The hull is built from a list of measured and predicted phases of these elements, in the same method. Most of those were relaxed by a learned potential and then loosely by DFT, which in a few left the potential's cell as it was.", "Without spin–orbit coupling, which lowers free atoms of Tl, Pb, Bi and Po, the cohesive energy is too high.", "A label such as Ba1 counts that element's sites, in the structure's order.", "Its two gaps alone don't show whether spin–orbit coupling has inverted the bands.", "Without spin–orbit coupling, the gap in r²SCAN+rVV10 of a compound of Pb, Bi or Po can be far wider than the real one, as it is in PbTe and Bi₂Te₃.", "With spin–orbit coupling a gap in r²SCAN+rVV10 is usually too narrow, unless the bands are inverted, so it needn't be nearer the real one than the gap without."], "structure": {"cell": {"a": 4.957, "b": 18.597, "c": 8.423}, "sites": [["Ba", "4a", 0, 0.033, 0], ["Ba", "4a", 0, 0.2022, 0.3171], ["Mg", "4a", 0, 0.4085, 0.145], ["Bi", "4a", 0, 0.1693, 0.7258], ["Sb", "4a", 0, 0.44, 0.7946]], "relaxed_in": "r²SCAN+rVV10", "before_relaxation": {"source": "a calculated one from the Open Quantum Materials Database", "space_group": "Cmc2_1", "cell": {"a": 4.99, "b": 18.745, "c": 8.502}, "sites": [["Ba", "4a", 0, 0.0313, 0], ["Ba", "4a", 0, 0.2025, 0.321], ["Mg", "4a", 0, 0.4089, 0.1453], ["Bi", "4a", 0, 0.1687, 0.7278], ["Sb", "4a", 0, 0.4389, 0.794]]}}, "values": {"formation_energy_eV_per_atom": -1.089, "energy_above_hull_meV_per_atom": 5, "cohesive_energy_eV_per_atom": 3.41, "band_gap_eV": 0.99, "gap_is_direct": false, "least_direct_gap_eV": 1.14, "density_g_per_cm3": 5.39, "volume_Å3_per_atom": 38.83, "magnetic_order": "none", "formation_energy_with_spin_orbit_eV_per_atom": -1.081, "band_gap_with_spin_orbit_eV": 0.69, "least_direct_gap_with_spin_orbit_eV": 0.84, "dimensions_of_bonding": 3, "is_polar": true, "nearest_neighbours_Å": {"Mg–Bi": 2.95, "Mg–Sb": 3.01, "Ba–Bi": 3.43}, "neighbours": {"Ba1": "1 Bi at 3.43 Å, 4 Sb (2 at 3.48 and 2 at 3.54 Å), 4 Mg (2 at 3.60 and 2 at 4.03 Å) and 1 Ba at 4.13 Å", "Ba2": "3 Bi (1 at 3.50 and 2 at 3.53 Å), 2 Sb at 3.63 Å, 1 Mg at 4.10 Å and 1 Ba at 4.13 Å", "Mg": "2 Bi at 2.95 Å, 2 Sb at 3.01 and 3.09 Å and 5 Ba (2 at 3.60, 2 at 4.03 and 1 at 4.10 Å)", "Bi": "2 Mg at 2.95 Å (114° apart) and 4 Ba (1 at 3.43, 1 at 3.50 and 2 at 3.53 Å) [1 more Ba at 4.21 Å]", "Sb": "2 Mg at 3.01 and 3.09 Å (125° apart) and 6 Ba (2 at 3.48, 2 at 3.54 and 2 at 3.63 Å)"}, "lowest_mixture_of_other_formulas": [{"formula": "Ba2MgBi2", "space_group": "Ibam", "share_of_atoms": 0.5, "formation_energy_eV_per_atom": -1.025, "structure_is_by_analogy": true}, {"formula": "Ba2MgSb2", "space_group": "Ibam", "share_of_atoms": 0.5, "formation_energy_eV_per_atom": -1.164, "structure_is_by_analogy": true}], "energy_above_that_mixture_meV_per_atom": 5}, "notes_on_the_results": {"notes": ["The formation energy is relative to bcc Ba, hcp Mg, rhombohedral Bi and rhombohedral Sb.", "No moments survive from a start with parallel spins.", "The band gap is indirect, from Γ to the zone-boundary point k = (0, 1, 0). The least direct gap lies at Γ. Here k is in the reciprocal axes of the conventional cell."]}, "run_times": {"relaxation_and_ground_state": ["The learned potential PET-MAD, first guess at the structure, which DFT may not use (10 atoms): 13 s on 4 vCPUs (AMD EPYC).", "r²SCAN+rVV10 single point, 2 runs (10 atoms): 16 s (45 k-points) and 17 s (24 k-points, spin-polarised) on 4 vCPUs (AMD EPYC).", "r²SCAN+rVV10 relaxation, 2 runs (10 atoms): 10 s (144 k-points, 2 steps) and 18 s (48 k-points, 7 steps) on 16 vCPUs (AMD EPYC).", "r²SCAN+rVV10 single point with band energies (10 atoms, 60 k-points, bands at 102 k-points): 21 s on 16 vCPUs (AMD EPYC).", "r²SCAN+rVV10 single point with band energies (10 atoms, 60 k-points, bands at 23 k-points): 30 s on 4 vCPUs (AMD EPYC).", "r²SCAN+rVV10+SOC single point with band energies, 2 runs (10 atoms, 45 k-points): 22 s (bands at 10 k-points) and 28 s (with a search for the band edges over many further k-points) on 16 vCPUs (AMD EPYC).", "Together these used 31 vCPU-minutes."]}}